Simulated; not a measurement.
{"formula": "Y3Ga5SnO14", "space_group": "P321", "property": "refractive index and optical absorption", "method": {"name": "r²SCAN by independent particles, moved to HSE06's gap, without excitons, local fields, phonons or spin–orbit coupling", "program": "dft", "known_error": "In our tests on 54 crystals with direct gaps over 1.2 eV, it missed the refractive index measured below the gap by 3% on average, while Abbe numbers were about a quarter too high, and absorption near the edge was often only half the measured."}, "notes": ["The remaining notes are on the crystal's structure and ground state.", "The gap in r²SCAN is typically 20 to 30% too narrow, by our tests."], "structure": {"cell": {"a": 7.997, "c": 5.099}, "sites": [["Y", "3e", 0.4266, 0, 0], ["Ga", "2d", "1/3", "2/3", 0.4647], ["Ga", "3f", 0.7554, 0, 0.5], ["Sn", "1a", 0, 0, 0], ["O", "2d", "1/3", "2/3", 0.8188], ["O", "6g", 0.0721, 0.2303, 0.7535], ["O", "6g", 0.1334, 0.6714, 0.2889]], "relaxed_in": "r²SCAN", "starting_structure": "a guess, made by putting other elements into another crystal's structure, and relaxing or resizing it with learned potentials"}, "values": {"refractive_index_at_long_wavelengths": 1.87, "electronic_permittivity": 3.49, "refractive_index_at_589_nm": 1.9, "refractive_index_at_589_nm_by_polarisation": {"across c": 1.88, "along c": 1.92}, "birefringence_at_long_wavelengths": 0.039, "birefringence_at_589_nm": 0.04, "abbe_number": 45, "onset_of_direct_absorption_at_1_per_μm_eV": 5.11, "onset_above_band_gap_eV": 0.03, "onset_of_direct_absorption_at_10_per_μm_eV": 5.94, "direct_absorption_at_589_nm_per_μm": 0, "efficiency_of_an_ideal_solar_cell_0.5_μm_thick_by_direct_absorption_percent": 0.0}, "ground_state": {"method": "r²SCAN", "program": "dft", "energy_above_hull_meV_per_atom": 64, "magnetic_order": "none"}, "notes_on_the_results": {"notes": ["Every transition is moved up by 1.05 eV, which makes the least direct gap 5.10 eV, as in HSE06. That is also its band gap, to within 0.02 eV.", "The transition across r²SCAN's least direct gap, at Γ, is allowed: its Kane energy 2|p|²/m is 5.84 eV, as a mean over polarisations (6.6 across c and 4.4 along c). That is summed over the 3 transitions within about 0.03 eV of the lowest.", "The polarisations' onsets lie close together: their spread, from where one reaches 1 per μm to where all do, is 0.03 eV.", "Up to 12 eV, the mean ε₂, smoothed by 0.1 eV, has peaks of 1.0 at 6.3 eV and 4.7 at 9.6 eV.", "The onsets share the error of HSE06's gap. In our tests on crystals other than halides to which it gave 4 to 6 eV, HSE06 missed 14 measured band gaps by 0.4 eV on average, nearly always too narrow, and 28 edges of absorption by as much, either way."]}, "run_times": {"this_property": ["HSE06 single point with band energies (23 atoms, 36 k-points, bands at 4 k-points): 48 s on 16 vCPUs (AMD EPYC).", "r²SCAN single point with independent-particle optics (23 atoms, 72 k-points, 177 bands, k·p interpolation between the k-points): 79 s on 4 vCPUs (AMD EPYC).", "r²SCAN single point with independent-particle optics (23 atoms, 72 k-points, 1 k-point for the optics, 53 empty bands): 32 s on 4 vCPUs (AMD EPYC).", "Together these used 20 vCPU-minutes."]}}